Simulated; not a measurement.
{"formula": "Rb4GeSiSe6", "space_group": "Cm", "property": "Bader charges", "method": {"name": "r²SCAN+rVV10, with Bader's analysis of the density", "program": "our DFT code", "known_error": "In our tests on over 100 crystals, our DFT code's and VASP's mean charges of an element differed by 0.01 e in the median, and by about 0.3 e at most, in perchlorates, where our DFT code's match a calculation with all the electrons."}, "notes": ["Sites are numbered by element in the order of the structure's list, and are given only where an element's atoms differ by 0.05 e or more.", "A Bader charge is not an oxidation state: in a salt it's usually smaller, and in an alloy it also counts how the atoms share the space.", "Our own script averages the atoms' charges, and gives any maximum of the density on a bond between two like atoms of a non-metal or metalloid to those atoms.", "The remaining notes are on the crystal's structure and ground state.", "The gap in r²SCAN+rVV10 is typically 20 to 30% too narrow, by our tests."], "values": {"mean_charges_e": {"Rb": 0.82, "Ge": 1.04, "Si": 2.22, "Se": -1.09}, "charges_of_unlike_sites_e": {"Se1": -1.32, "Se2": -1.3, "Se3": -0.92, "Se4": -0.95, "Se5": -1.02}, "mean_basin_volumes_Å3": {"Rb": 29.6, "Ge": 16.0, "Si": 8.7, "Se": 42.4}}, "structure": {"cell": {"a": 13.694, "b": 7.091, "c": 9.894, "beta": 124.21}, "sites": [["Rb", "2a", 0, 0, 0], ["Rb", "2a", 0.1716, 0, 0.7337], ["Rb", "2a", 0.3894, 0, 0.547], ["Rb", "2a", 0.7789, 0, 0.1855], ["Ge", "2a", 0.7027, 0, 0.5525], ["Si", "2a", 0.466, 0, 0.1831], ["Se", "2a", 0.2881, 0, 0.1399], ["Se", "2a", 0.4739, 0, 0.9649], ["Se", "2a", 0.6939, 0, 0.7772], ["Se", "2a", 0.8852, 0, 0.5928], ["Se", "4b", 0.0798, 0.2519, 0.3615]], "relaxed_in": "r²SCAN+rVV10", "starting_structure": "a calculated one from the Open Quantum Materials Database"}, "ground_state": {"method": "r²SCAN+rVV10", "program": "our DFT code", "energy_above_hull_meV_per_atom": 1, "magnetic_order": "none"}, "notes_on_the_results": {"notes": ["The remaining notes are on the crystal's structure and ground state.", "The crystal's relaxation began in space group P1 with 12 atoms in the primitive cell, and ended within 0.03 Å of the higher symmetry of space group Cm."]}, "run_times": {"this_property": ["Our DFT code, r²SCAN+rVV10 single point with Bader charges (12 atoms, 120 k-points): 16 s on 16 vCPUs (AMD EPYC)."]}}